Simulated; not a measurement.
{"formula": "LaCuGa", "space_group": "C2/m", "property": "relaxed structure and formation energy", "method": {"name": "r²SCAN", "program": "dft", "known_error": "On alloys and other crystals with few anions or none in our tests, it missed measured formation enthalpies by 0.05 eV per atom and volumes by 1.5% on average. Its competing phases and elements may have used any of our builds. Put on one zero, their energies agreed within 0.13 meV per atom in nine of ten, but about one magnetic run in fifty ended in another state."}, "notes": ["A learned potential took the relaxation's first steps, and DFT finished it. No distortion of lower symmetry was looked for, except any that an order of spins or orbitals brings, so the crystal may be unstable against one.", "The hull is built from a list of measured and predicted phases of these elements, in the same method. Most of those were relaxed by a learned potential and then loosely by DFT, which in a few left the potential's cell as it was.", "In our tests the cohesive energies of 22 transition metals missed by 0.4 eV per atom on average, and a compound carries its elements' errors in proportion.", "The states at the Fermi level are averaged over about 0.1 eV.", "The formation energy is relative to double hcp La, fcc Cu and α-Ga.", "Our list of phases has no other structure of this formula, so none was compared."], "values": {"formation_energy_eV_per_atom": -0.478, "energy_above_hull_meV_per_atom": 29, "cohesive_energy_eV_per_atom": 4.03, "band_gap_eV": 0.0, "states_at_fermi_level_per_eV_per_atom": 0.63, "unenhanced_sommerfeld_coefficient_mJ_per_K2_per_mol_of_atoms": 1.49, "density_g_per_cm3": 6.99, "volume_Å3_per_atom": 21.54, "magnetic_order": "none", "dimensions_of_bonding": 3, "is_polar": false, "nearest_neighbours_Å": {"Ga–Ga": 2.55, "Cu–Ga": 2.57, "La–Cu": 3.04}, "neighbours": {"La": "6 Cu at 3.04 to 3.35 Å, 6 Ga at 3.08 to 3.37 Å and 4 La (1 at 3.61, 2 at 3.98 and 1 at 4.03 Å)", "Cu": "3 Ga (2 at 2.57 and 1 at 3.00 Å), 1 Cu at 2.79 Å and 6 La at 3.04 to 3.35 Å", "Ga": "1 Ga at 2.55 Å, 3 Cu (2 at 2.57 and 1 at 3.00 Å) and 6 La at 3.08 to 3.37 Å"}, "lowest_mixture_of_other_formulas": [{"formula": "LaCu2", "space_group": "P6/mmm", "share_of_atoms": 0.5, "formation_energy_eV_per_atom": -0.195, "structure_is_from": "the Materials Project"}, {"formula": "LaGa2", "space_group": "P6/mmm", "share_of_atoms": 0.5, "formation_energy_eV_per_atom": -0.819, "structure_is_from": "the Materials Project"}], "energy_above_that_mixture_meV_per_atom": 29}, "structure": {"cell": {"a": 10.393, "b": 4.491, "c": 7.57, "beta": 132.98}, "sites": [["La", "4i", 0.0339, 0, 0.296], ["Cu", "4i", 0.3275, 0, 0.2766], ["Ga", "4i", 0.3375, 0, 0.8898]], "relaxed_in": "r²SCAN", "before_relaxation": {"source": "a guess, made by putting other elements into another crystal's structure, and relaxing or resizing it with learned potentials", "space_group": "C2/m", "cell": {"a": 10.301, "b": 4.466, "c": 7.459, "beta": 132.75}, "sites": [["La", "4i", 0.0497, 0, 0.3126], ["Cu", "4i", 0.3311, 0, 0.2642], ["Ga", "4i", 0.3373, 0, 0.9065]]}}, "notes_on_the_results": {"notes": ["No lower state came from starting with parallel or opposed spins."]}, "run_times": {"relaxation_and_ground_state": ["The learned potential PET-MAD, first guess at the structure, which DFT may not use (6 atoms): 13 s on 4 vCPUs (AMD EPYC).", "r²SCAN single point, 7 runs (6 atoms): from 9 s (256 k-points, light settings) to 30 s (768 k-points) on 4 vCPUs (AMD EPYC), summing to 2.1 min.", "r²SCAN single point, 4 runs (12 atoms, 128 k-points, spin-polarised, light settings): 12 to 17 s each on 16 vCPUs (AMD EPYC), summing to 56 s.", "r²SCAN relaxation (6 atoms, 320 k-points, 8 steps): 15 s on 16 vCPUs (AMD EPYC).", "r²SCAN single point with band energies (6 atoms, 360 k-points, bands at 468 k-points): 12 s on 16 vCPUs (AMD EPYC).", "Together these used 31 vCPU-minutes."]}}